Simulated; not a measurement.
{"formula": "NiIr4ZnGa2", "space_group": "P4/mmm", "property": "Bader charges", "method": {"name": "r²SCAN, with Bader's analysis of the density", "program": "our DFT code", "known_error": "In our tests on over 100 crystals, our DFT code's and VASP's mean charges of an element differed by 0.01 e in the median, and by about 0.3 e at most, in perchlorates, where our DFT code's match a calculation with all the electrons."}, "notes": ["Sites are numbered by element in the order of the structure's list, and are given only where an element's atoms differ by 0.05 e or more.", "A Bader charge is not an oxidation state: in a salt it's usually smaller, and in an alloy it also counts how the atoms share the space.", "Our own script averages the atoms' charges, and gives any maximum of the density on a bond between two like atoms of a non-metal or metalloid to those atoms.", "Electrons between the atoms, as in an electride, count as an atom's unless the density has a maximum there.", "The values leave out spin–orbit coupling.", "The remaining notes are on the crystal's structure and ground state.", "r²SCAN can give a metal moments that are too large, or that the real one lacks, and can choose the wrong order."], "structure": {"cell": {"a": 4.238, "c": 5.974}, "sites": [["Ni", "1a", 0, 0, 0], ["Ir", "4i", 0, 0.5, 0.2454], ["Zn", "1d", 0.5, 0.5, 0.5], ["Ga", "1b", 0, 0, 0.5], ["Ga", "1c", 0.5, 0.5, 0]], "relaxed_in": "r²SCAN", "starting_structure": "a calculated one from the Open Quantum Materials Database"}, "values": {"mean_charges_e": {"Ni": 0.44, "Ir": -0.71, "Zn": 0.66, "Ga": 0.86}, "charges_of_unlike_sites_e": {"Ga1": 0.83, "Ga2": 0.89}, "mean_basin_volumes_Å3": {"Ni": 9.4, "Ir": 17.3, "Zn": 9.3, "Ga": 9.6}}, "ground_state": {"method": "r²SCAN", "program": "our DFT code", "energy_above_hull_meV_per_atom": 19, "magnetic_order": "ferromagnetic"}, "run_times": {"this_property": ["Our DFT code, r²SCAN single point with Bader charges (8 atoms, 864 k-points, spin-polarised): 94 s on 4 vCPUs (AMD EPYC)."]}}